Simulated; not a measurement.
{"formula": "TiRuRh6", "space_group": "P4/mmm", "property": "orbital make-up of the electronic states", "method": {"name": "r²SCAN, with Löwdin's projections of the states", "program": "our DFT code", "known_error": "In our tests on 61 crystals, our DFT code and VASP agreed within 0.05 eV on a centre and 1 point on a share nine times in ten, but another choice of orbitals often changes a share by 10 to 60% of itself, and typically moves a centre by 0.1 eV, or by 0.3 for an early metal's d and 0.7 for a metal's p."}, "notes": ["Our DFT code projects the states on free atoms' orbitals, made orthogonal by Löwdin's method, and our own script averages over energy, so counts and shares are approximate.", "A shell's centre is the mean energy of the middle 80% of its filled states, over all its element's atoms, and its marks are the means around their 10% and 90% points. Its count includes its share of the bonds, so a formally empty shell has one too.", "Energies are from the Fermi level, and states are counted down to −12 eV, or −17 for Ti 3d. A shell may have gaps between its marks, so its centre is a mean and needn't be a level. Weight in a distant band can pull a mark far out, and the centre too.", "Densities of states are of both spins, and are converged to about 5%, except beside narrow peaks and in dips. Those at the Fermi level are averaged over about 0.1 eV, so beside a steep edge they take in its tail.", "The rest of the states lies in shells that aren't named, such as most elements' outer s, or in no orbital, as between the atoms. Most metals' empty p shells aren't projected on, so their neighbours' counts and shares take in part of that weight.", "The remaining notes are on the crystal's structure and ground state.", "r²SCAN can give a metal moments that are too large, or that the real one lacks, and can choose the wrong order."], "caution": "The crystal's structure or ground state is in some doubt; see the notes after the results.", "structure": {"cell": {"a": 5.388, "c": 3.822}, "sites": [["Ti", "1a", 0, 0, 0], ["Ru", "1c", 0.5, 0.5, 0], ["Rh", "2f", 0, 0.5, 0], ["Rh", "4k", 0.252, 0.252, 0.5]], "relaxed_in": "r²SCAN", "starting_structure": "a calculated one from the Alexandria database"}, "values": {"filled_shells": {"Ti 3d": {"electrons_per_atom": 2.7, "centre_eV": -2.56, "lower_mark_eV": -5.1, "upper_mark_eV": -0.5}, "Ru 4d": {"electrons_per_atom": 7.1, "centre_eV": -3.25, "lower_mark_eV": -5.6, "upper_mark_eV": -0.7}, "Rh 4d": {"electrons_per_atom": 8.2, "centre_eV": -3.11, "lower_mark_eV": -5.4, "upper_mark_eV": -0.9}}, "states_at_the_fermi_level_per_eV_per_atom": 0.82, "mean_states_per_eV_per_atom_in_ranges_from_the_fermi_level": {"−1.5 to 0 eV": 1.11, "−0.3 to 0 eV": 0.82, "0 to 0.3 eV": 1.03, "0 to 1.5 eV": 0.95}, "shares_at_the_fermi_level_percent": {"Rh 4d": 67, "Ru 4d": 18, "Ti 3d": 7, "the rest": 7}, "states_at_the_fermi_level_per_eV_per_atom_of_its_element": {"Ti 3d": 0.47, "Ru 4d": 1.21, "Rh 4d": 0.73}}, "ground_state": {"method": "r²SCAN", "program": "our DFT code", "energy_above_hull_meV_per_atom": 50, "magnetic_order": "ferromagnetic"}, "notes_on_the_results": {"notes": ["Within 1.5 eV of the Fermi level the density of states, per eV and atom and averaged over about 0.1 eV, is highest (1.57) at the lower end of that range. Within 1.5 eV of the Fermi level it is lowest (0.48) at the upper end of that range.", "The remaining notes are on the crystal's structure and ground state.", "The ground state leaves out spin–orbit coupling, which is strong on Ru, and can change or remove the moments, and with them the order and any gap."]}, "run_times": {"this_property": ["Our DFT code, r²SCAN single point with density of states (8 atoms, 441 k-points, 2,448-point k-mesh for the density of states, spin-polarised): 37 s on 16 vCPUs (AMD EPYC)."]}}